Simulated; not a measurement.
{"formula": "C14H8Cd3N10S6", "space_group": "P-1", "property": "orbital make-up of the electronic states", "method": {"name": "r²SCAN+rVV10, with Löwdin's projections of the states", "program": "our DFT code", "known_error": "In our tests on 61 crystals, our DFT code and VASP agreed within 0.05 eV on a centre and 1 point on a share nine times in ten, but another choice of orbitals often changes a share by 10 to 60% of itself, and typically moves a centre by 0.1 eV, or by 0.3 for an early metal's d and 0.7 for a metal's p."}, "notes": ["Our DFT code projects the states on free atoms' orbitals, made orthogonal by Löwdin's method, and our own script averages over energy, so counts and shares are approximate.", "A shell's centre is the mean energy of the middle 80% of its filled states, over all its element's atoms, and its marks are the means around their 10% and 90% points. Its count includes its share of the bonds, so a formally empty shell has one too.", "What a shell has below the lowest energy that is counted, as in the 2s bands of N, O and F, is left out, so its count can be short.", "In our tests against measurement (in arXiv:1505.05245 and arXiv:2007.11150), r²SCAN put the d states of Zn and Cd 1.6 to 3.2 eV too high.", "Energies are from the valence-band top, and states are counted down to −12 eV, or −17 for Cd 4d. A shell may have gaps between its marks, so its centre is a mean and needn't be a level. Weight in a distant band can pull a mark far out, and the centre too.", "The shares of the highest filled and the lowest empty state are means over any states that are degenerate with them. Those within 0.3 eV can differ, since a flatter band nearby can outweigh that state.", "The rest of the states lies in shells that aren't named, such as most elements' outer s, or in no orbital, as between the atoms. Most metals' empty p shells aren't projected on, so their neighbours' counts and shares take in part of that weight.", "The remaining notes are on the crystal's structure and ground state.", "The gap in r²SCAN+rVV10 is typically 20 to 30% too narrow, by our tests."], "values": {"filled_shells": {"Cd 4d": {"electrons_per_atom": 10.0, "centre_eV": -7.09, "lower_mark_eV": -7.9, "upper_mark_eV": -5.4}, "C 2p": {"electrons_per_atom": 2.3, "centre_eV": -4.76, "lower_mark_eV": -8.1, "upper_mark_eV": -2.5}, "N 2p": {"electrons_per_atom": 3.6, "centre_eV": -3.69, "lower_mark_eV": -7.2, "upper_mark_eV": -0.6}, "H 1s": {"electrons_per_atom": 0.6, "centre_eV": -6.24, "lower_mark_eV": -8.9, "upper_mark_eV": -3.3}, "S 3p": {"electrons_per_atom": 4.4, "centre_eV": -2.07, "lower_mark_eV": -6.1, "upper_mark_eV": -0.2}}, "shares_within_0.3_eV_of_the_valence_band_top_percent": {"S 3p": 68, "N 2p": 27, "Cd 4d": 2, "C 2p": 1, "the rest": 2}, "shares_within_0.3_eV_of_the_conduction_band_bottom_percent": {"C 2p": 63, "N 2p": 32, "the rest": 5}, "shares_of_the_highest_filled_state_percent": {"S 3p": 69, "N 2p": 28, "Cd 4d": 2, "C 2p": 1, "the rest": 1}, "shares_of_the_lowest_empty_state_percent": {"C 2p": 62, "N 2p": 33, "the rest": 5}}, "structure": {"cell": {"a": 6.784, "b": 9.188, "c": 10.599, "alpha": 107.84, "beta": 91.27, "gamma": 104.22}, "sites": [["Cd", "1a", 0, 0, 0], ["Cd", "1e", 0.5, 0.5, 0], ["Cd", "1f", 0.5, 0, 0.5], ["C", "2i", 0.1277, 0.2928, 0.2889], ["C", "2i", 0.2127, 0.3683, 0.4198], ["C", "2i", 0.2471, 0.6643, 0.2517], ["C", "2i", 0.2642, 0.0863, 0.2784], ["C", "2i", 0.2621, 0.1377, 0.7741], ["C", "2i", 0.3074, 0.7693, 0.8991], ["C", "2i", 0.3213, 0.2897, 0.4752], ["N", "2i", 0.1525, 0.1514, 0.2187], ["N", "2i", 0.258, 0.882, 0.9607], ["N", "2i", 0.3006, 0.6025, 0.1493], ["N", "2i", 0.3268, 0.0632, 0.6824], ["N", "2i", 0.3473, 0.1493, 0.4043], ["H", "2i", 0.0378, 0.3454, 0.2387], ["H", "2i", 0.193, 0.4828, 0.4764], ["H", "2i", 0.2885, 0.9736, 0.2201], ["H", "2i", 0.3887, 0.338, 0.5782], ["S", "2i", 0.1662, 0.2415, 0.9002], ["S", "2i", 0.1685, 0.7476, 0.3935], ["S", "2i", 0.3728, 0.6129, 0.8095]], "relaxed_in": "r²SCAN+rVV10", "starting_structure": "a measured one from the Crystallography Open Database"}, "ground_state": {"method": "r²SCAN+rVV10", "program": "our DFT code", "energy_above_hull_meV_per_atom": 264, "magnetic_order": "none"}, "run_times": {"this_property": ["Our DFT code, r²SCAN+rVV10 single point with density of states (41 atoms, 36 k-points, 378-point k-mesh for the density of states): 2.5 min on 16 vCPUs (AMD EPYC)."]}}